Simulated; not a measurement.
{"formula": "C20H12Cd3N14S6", "space_group": "P-1", "property": "effective masses", "method": {"name": "r²SCAN+rVV10 without spin–orbit coupling or phonons, as the bare bands' conductivity masses, averaged over each edge's carriers at 300 K", "program": "The DFT code and BoltzTraP2 26.3.1"}, "notes": ["A carrier's mass is the harmonic mean over directions.", "The distance to the next band is the least at one k-point, among the states within 0.1 eV of the edge.", "A density-of-states mass gives the effective density of states at 300 K, and can lie under the conductivity mass where a band isn't parabolic.", "Values are capped at 50 mₑ. A heavier mass is only rough, and the interpolation's noise can make it far too light.", "Coordinates of k are in the reciprocal axes of the conventional cell.", "The remaining notes are on the crystal's structure and ground state.", "The gap in r²SCAN+rVV10 is typically 20 to 30% too narrow, by our tests."], "caution": "Some of these results are doubtful; see the notes after them.", "structure": {"cell": {"a": 6.865, "b": 8.427, "c": 13.747, "alpha": 86.9, "beta": 84.67, "gamma": 68.71}, "sites": [["Cd", "1a", 0, 0, 0], ["Cd", "2i", 0.1453, 0.5354, 0.6832], ["C", "2i", -0.0108, 0.7001, 0.4666], ["C", "2i", 0.1081, 0.3028, 0.1049], ["C", "2i", 0.2578, 0.8514, 0.7804], ["C", "2i", 0.2791, 0.8659, 0.1889], ["C", "2i", 0.3175, 0.9222, 0.3983], ["C", "2i", 0.3546, 0.8778, 0.4941], ["C", "2i", 0.3897, 0.3876, 0.8907], ["C", "2i", 0.4405, 0.7621, 0.2444], ["C", "2i", 0.4521, 0.7146, 0.0534], ["C", "2i", 0.5038, 0.2917, 0.5076], ["N", "2i", -0.0018, 0.6784, 0.5513], ["N", "2i", 0.047, 0.2379, 0.0472], ["N", "2i", 0.2375, 0.7519, 0.7297], ["N", "2i", 0.2872, 0.8398, 0.0942], ["N", "2i", 0.3967, 0.3639, 0.7952], ["N", "2i", 0.4342, 0.7837, 0.3443], ["N", "2i", 0.4564, 0.3493, 0.598], ["H", "2i", 0.1438, 0.9667, 0.2212], ["H", "2i", 0.2207, 0.0401, 0.3653], ["H", "2i", 0.2556, 0.49, 0.9228], ["H", "2i", 0.2885, 0.9561, 0.557], ["H", "2i", 0.4348, 0.3743, 0.4474], ["H", "2i", 0.4572, 0.6977, 0.9755], ["S", "2i", 0.0309, 0.2622, 0.6502], ["S", "2i", 0.1868, 0.4003, 0.1835], ["S", "2i", 0.283, 0.994, 0.849]], "relaxed_in": "r²SCAN+rVV10", "starting_structure": "a measured one from the Crystallography Open Database"}, "values": {"electron_mass_mₑ": 30, "electron_masses_by_direction_mₑ": {"at 20° from [1−10]": 17, "at 8° from [101]": 29, "at 23° from [11−1]": "over 50"}, "electron_mass_within_layers_mₑ": 21, "electron_density_of_states_mass_mₑ": 12, "effective_density_of_conduction_states_at_300_K_per_cm3": 1e+21, "conduction_bottom_at": "zone-boundary point k = (0, 0.5, 0)", "distance_to_the_next_conduction_band_eV": 0.06, "hole_mass_mₑ": 15, "hole_masses_by_direction_mₑ": {"at 16° from the normal to the ac plane": 6.9, "at 16° from a": 31, "at 3° from c": "over 50"}, "hole_mass_within_layers_mₑ": 12, "hole_density_of_states_mass_mₑ": 11, "effective_density_of_valence_states_at_300_K_per_cm3": 8.6e+20, "valence_top_at": "Γ", "distance_to_the_next_valence_band_eV": 0.01}, "ground_state": {"method": "r²SCAN+rVV10", "program": "dft", "energy_above_hull_meV_per_atom": 275, "magnetic_order": "none"}, "notes_on_the_results": {"notes": ["Electrons, whose edge lies at the zone-boundary point k = (0, 0.5, 0): 16.7 mₑ at 20° from [1−10], 28.9 at 8° from [101] and 200 at 23° from [11−1], with a harmonic mean of 30.2. Within the layers the mass runs from 16.7 mₑ at 20° from [1−10] to 28.9 at 8° from [101], with a harmonic mean of 21.2. Their density-of-states mass, with all bands and valleys, is 11.9 mₑ. At the edge's own wavevector, the next band lies 0.16 eV higher. Among the states within 0.1 eV of the edge, that vertical distance falls to about 0.06 eV.", "Holes, whose edge lies at Γ: 6.90 mₑ at 16° from the normal to the ac plane, 30.9 at 16° from a and 55 at 3° from c, with a harmonic mean of 15.4. Within the layers the mass runs from 7.00 mₑ at 7° from [1−10] to 48.1 at 5° from [101], with a harmonic mean of 12.2. Their density-of-states mass, with all bands and valleys, is 10.6 mₑ. At the edge's own wavevector, the next band lies 0.10 eV lower. Among the states within 0.1 eV of the edge, that vertical distance falls to about 0.01 eV.", "HSE06 puts the conduction bottom near k = (−0.3, 0.24, 0.33), so the electrons' masses may differ from these."], "on_the_method": {"known_error": "We have no test on bands as narrow as its electrons' and holes', whose masses depend strongly on the functional, and whose real carriers often hop as small polarons."}}, "run_times": {"this_property": ["r²SCAN+rVV10 single point with band energies, 5 runs (55 atoms, 18 k-points): from 11 s (bands at 2 k-points) to 84 s (bands at 320 k-points) on 16 vCPUs (AMD EPYC), summing to 4.6 min.", "BoltzTraP2, band interpolation and Boltzmann transport (55 atoms, 10 bands, 222 irreducible k-points): 4 s on 4 vCPUs (AMD EPYC).", "Together these used 74 vCPU-minutes."]}}